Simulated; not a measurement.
{"formula": "Li2Ag3OsO6", "space_group": "C2/m", "property": "altermagnetism and spin splitting", "method": {"name": "r²SCAN", "program": "dft", "known_error": "Its classing of a given order agreed with a second analysis for all 137 antiferromagnets in our tests, so it is as sure as the calculated order and structure."}, "notes": ["These values belong to the calculated collinear order, which may well not be the real one, and another order would have others.", "The values leave out spin–orbit coupling.", "The remaining notes are on the crystal's structure and ground state.", "The ground state's two gaps alone don't show whether spin–orbit coupling has inverted the bands.", "The magnetic orders were compared without spin–orbit coupling, which is strong on Os, and can change which is lowest.", "r²SCAN can choose the wrong magnetic order, or give one to a crystal that really has none."], "caution": "The crystal's structure or ground state is in some doubt; see the notes after the results.", "values": {"is_altermagnet": false, "largest_spin_moment_within_a_sphere_μB": 0.34}, "structure": {"cell": {"a": 5.18, "b": 8.905, "c": 6.464, "beta": 105.74}, "sites": [["Li", "4g", 0, 0.1666, 0], ["Ag", "2c", 0, 0, 0.5], ["Ag", "4h", 0, 0.3351, 0.5], ["Os", "2b", 0, 0.5, 0], ["O", "4i", 0.1417, 0, 0.832], ["O", "8j", 0.0937, 0.3478, 0.8322]], "relaxed_in": "r²SCAN", "starting_structure": "a calculated one from the Alexandria database"}, "ground_state": {"method": "r²SCAN", "program": "dft", "energy_above_hull_meV_per_atom": 0, "magnetic_order": "antiferromagnetic"}, "notes_on_the_results": {"notes": ["In the calculated order, spins are parallel out to 5.18 Å, and opposed in all of the Os–Os pairs at 6.46 Å and in all at 7.10 Å. The real crystal's pattern can be another.", "It isn't an altermagnet, since a translation takes one spin's atoms to the other's, which makes the two spins' bands the same at every k-point. None of the orders that were searched is one.", "The remaining notes are on the crystal's structure and ground state.", "Without a U, the gap in r²SCAN of a compound with moments on an open d shell can be several times too narrow."]}}